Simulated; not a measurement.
{"formula": "Rh12Ir3Cu", "space_group": "P4/mmm", "property": "optical response and colour of a metal", "method": {"name": "r²SCAN", "program": "dft", "known_error": "In our tests on 21 metals, its reflectance near 633 nm missed the measured one by 4 percentage points in the median, but by 19 to 28 in copper, TiN and AuAl₂, and in an earlier test by 38 in VN."}, "notes": ["The spectrum is that of independent particles, without local fields or spin–orbit coupling. The free electrons' damping isn't calculated, but taken as 0.1 eV. The transitions between bands are smeared by 0.1 eV, and their lifetimes, which would smooth peaks and dips, are left out.", "A reflectance is a flat surface's at normal incidence, and the colour is that of its mirror reflection in daylight. They and ε are means over polarisations. The film is free-standing and has that mean ε, and the sunlight is AM1.5G. The sphere is far smaller than the wavelength, and a value for a range is a mean over photon energy.", "The lowest plasmon is taken as the first energy at which ε₁ rises through zero with an ε₂ under 2, or under 5 if that zero is sharp. The strongest peak of energy loss can lie far higher. Over 8 eV ε₁ often grazes zero, so the plasmon can be many eV wide, and another zero could have counted. Its energy hasn't been tested against measurement."], "structure": {"cell": {"a": 3.802, "c": 15.17}, "sites": [["Rh", "1a", 0, 0, 0], ["Rh", "1b", 0, 0, 0.5], ["Rh", "2g", 0, 0, 0.2501], ["Rh", "4i", 0, 0.5, 0.126], ["Rh", "4i", 0, 0.5, 0.3759], ["Ir", "1c", 0.5, 0.5, 0], ["Ir", "2h", 0.5, 0.5, 0.2529], ["Cu", "1d", 0.5, 0.5, 0.5]], "relaxed_in": "r²SCAN", "starting_structure": "a calculated one from the Alexandria database"}, "values": {"unscreened_plasma_energy_of_free_electrons_eV": 5.67, "least_unscreened_plasma_energy_over_polarisations_eV": 4.6, "polarisation_of_plasmon_and_onset": "across c", "lowest_plasmon_eV": 9.04, "interband_onset_eV": null, "reflectance_percent": {"450 nm": 76, "550 nm": 81, "633 nm": 81, "650 nm": 81}, "permittivity_at_633_nm": {"ε1": -35, "ε2": 35}, "interband_ε2": {"0.5 eV": 294, "0.75 eV": 139, "1 eV": 75, "1.25 eV": 56, "1.5 eV": 48, "2 eV": 33, "3 eV": 16, "5 eV": 4.2}, "plasmonic_quality_−ε1/ε2_at_633_nm": 1.0, "colour_CIELAB": {"L*": 92, "a*": -1, "b*": 3, "C*": 3}, "sunlight_absorbed_by_an_opaque_piece_percent": 17, "daylight_through_a_10_nm_film_percent": 10, "width_of_hyperbolic_range_eV": 0.0, "absorption_of_a_small_sphere_in_water_um2_per_um3": {"400 to 700 nm": 6.7, "700 to 1350 nm": 1.5}, "mean_interband_ε2_from_800_to_2500_nm": 104}, "ground_state": {"method": "r²SCAN", "program": "dft", "energy_above_hull_meV_per_atom": 25, "magnetic_order": "none"}, "notes_on_the_results": {"notes": ["The free electrons' plasma energy is 5.67 eV (6.1 across c and 4.6 along c). The plasmon is given for light polarised across c, where the crystal conducts best. With the transitions between bands, the lowest plasmon lies at 9.04 eV, where that polarisation's ε₁ rises through zero and ε₂, with the free electrons' part, is 1.6.", "For light polarised across c, the ε₂ of the transitions between bands is already over 1 at 0.3 eV, the lowest energy that is looked at, so no onset is given. A clear window, in which it stays under 1 just above the plasmon, is looked for only where the plasmon lies under 5 eV.", "The absorption of a small sphere of it in water has no strong, clear peak between 0.5 and 5 eV, but rises to 81 μm² per μm³ by 5 eV. The sphere's plasmon needs ε₁ near −3.5 and a small ε₂."]}, "run_times": {"this_property": ["r²SCAN single point with independent-particle optics (16 atoms, 256 k-points, 128-point k-mesh for the optics, 286 bands, k·p interpolation between the k-points): 5.0 min on 4 vCPUs (AMD EPYC)."]}}